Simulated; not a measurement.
{"formula": "Fr2KGdI6", "space_group": "Fm-3m", "property": "refractive index and optical absorption", "method": {"name": "r²SCAN+rVV10 by independent particles, moved to HSE06's gap, without excitons, local fields, phonons or spin–orbit coupling", "program": "dft", "known_error": "We have no test on magnets, and in our tests on 54 other crystals with direct gaps over 1.2 eV, it missed the refractive index measured below the gap by 3% on average."}, "notes": ["In a magnet one shift for all transitions is crude, and those within an ion's own shell, which colour many such crystals, are missing. If p, d or f levels of I form a band edge, spin–orbit coupling mixes them, which can brighten a weak or forbidden transition, though not one that parity forbids. r²SCAN+rVV10 misplaces the f levels of Gd, so the transitions from or to them are unreliable.", "Spin–orbit coupling, which is left out, narrows the band gap by an estimated 0.34 eV, and may move the onsets by as much.", "The onsets rest on HSE06's gap, which is too narrow in such halides, and leave out excitons, which lower a real edge and so take back part of that error. In our tests on five, that gap lay from 1.5 eV under the measured edge of absorption to 0.3 above it.", "The remaining notes are on the crystal's structure and ground state.", "Nearly all the compounds of Fr from which the hull is built are copies of like elements' compounds, so a missing competing phase is likelier than usual.", "The gap of a halide in r²SCAN+rVV10 is typically 25 to 35% too narrow, by our tests.", "With spin–orbit coupling a gap in r²SCAN+rVV10 is usually too narrow, so it needn't be nearer the real one than the gap without.", "r²SCAN+rVV10 can choose the wrong magnetic order, or give one to a crystal that really has none."], "caution": "The crystal's structure or ground state is in some doubt; see the notes after the results.", "values": {"refractive_index_at_long_wavelengths": 1.8, "electronic_permittivity": 3.23, "refractive_index_at_589_nm": 1.84, "abbe_number": 26, "onset_of_direct_absorption_at_1_per_μm_eV": 4.19, "onset_above_band_gap_eV": 0.07, "onset_of_direct_absorption_at_10_per_μm_eV": 5.15, "direct_absorption_at_589_nm_per_μm": 0, "efficiency_of_an_ideal_solar_cell_0.5_μm_thick_by_direct_absorption_percent": 0.0}, "structure": {"cell": {"a": 12.576}, "sites": [["Fr", "8c", 0.25, 0.25, 0.25], ["K", "4a", 0, 0, 0], ["Gd", "4b", 0.5, 0.5, 0.5], ["I", "24e", 0.26, 0, 0]], "relaxed_in": "r²SCAN+rVV10", "starting_structure": "a guess, made by putting other elements into another crystal's structure, with its cell estimated from like compounds, by learned potentials and a fit to DFT's volumes"}, "ground_state": {"method": "r²SCAN+rVV10", "program": "dft", "energy_above_hull_meV_per_atom": 34, "magnetic_order": "ferromagnetic", "kind_of_order_is_decided_in_this_method": false}, "notes_on_the_results": {"notes": ["Every transition is moved up by 1.31 eV, which makes the least direct gap 4.12 eV, as in HSE06. That is also its band gap.", "The transition across r²SCAN+rVV10's least direct gap, at Γ, is forbidden or nearly so: its Kane energy 2|p|²/m is under 0.01 eV. The first transition at that point whose mean Kane energy is 1 eV or more lies 0.89 eV higher.", "Up to 11 eV, the mean ε₂, smoothed by 0.1 eV, has peaks of 0.31 at 4.4 eV, 3.0 at 6.1 eV, 5.9 at 8.3 eV and 4.1 at 9.8 eV.", "The remaining notes are on the crystal's structure and ground state.", "The magnetic order is undecided, since the lowest states are too close to rank with confidence. The spins lie 8.9 Å or more apart and hardly couple, so they would be paramagnetic at all but the lowest temperatures."]}, "run_times": {"this_property": ["HSE06 single point with band energies (10 atoms, 2×2×2 k-mesh, bands at 1 k-point, spin-polarised): 23 s on 32 vCPUs (AMD EPYC).", "r²SCAN+rVV10 single point with independent-particle optics, 2 runs (10 atoms, 108 k-points, spin-polarised): 3.0 min (1 k-point for the optics, 42 empty bands) and 12 min (93 empty bands, k·p interpolation between the k-points) on 4 vCPUs (AMD EPYC).", "r²SCAN+rVV10 single point with independent-particle optics (10 atoms, 108 k-points, 1 k-point for the optics, 42 empty bands, spin-polarised): 1.8 min on 16 vCPUs (AMD EPYC).", "Together these used 1.7 vCPU-hours."]}}